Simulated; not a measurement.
{"series": "The residual resistivity of nitrides with W on sites of the other element, about 12 for each 100 of all the crystal's sites", "what_changes": "the host", "about": "These values are gathered from the members' own records, and the series may have further members that aren't given here. A pair of members is compared in the methods that have both. The methods disagree on it if two put it in opposite orders, each by more than any stated margin, and it's otherwise too close to tell if one is within that margin. Signs are counted likewise. A percentage is null where the mean size is within the margin. Agreement between methods doesn't show that they're right.", "quantities": [{"quantity": "the residual resistivity, in µΩ·cm", "methods_and_checks": ["The Kubo–Greenwood formula on plane-wave DFT in VASP, with our own extrapolation from an added scattering rate η to none, in three random supercells of about 200 sites, with their atoms at rest after relaxations by a learned potential and then PBEsol. The cells' scatter leaves a value unsure by several per cent or more, in all the methods alike, so close members' order is unsure. We didn't calculate whether a crystal would hold so much disorder. We compared about 680 of our results with about 3 defects for each 100 sites, in PBEsol, with the dilute limit by another method and program, which they needn't match exactly. In hosts with ample carriers, about 530 defects with no spin gave a median of 0.99 times that limit, with four fifths between 0.78 and 1.22 times, and all between 0.3 and 2.5. Another 70 weak scatterers, whose limit is under 5 µΩ·cm, gave 0.8 to 2.3 times, and 34 that were run with spin 0.2 to 1.9. In semimetals and other hosts with few carriers, 46 gave 0.1 to 3.3 times. That leaves out the cases that we call unresolved and ten whose guests lay in another place, and no larger amount was compared. The functionals share these errors, so their spread is no bound on them. This method narrowly passed its lab check on crystals. r²SCAN (or PBEsol, for three with moments) was off by a factor of 1.32 on average, where our limit for passing is 1.35, against the measured residual resistivities of 21 crystals with 2 to 26% of vacancies or solutes. It gave 0.6 to 1.3 times the measured value, but 3.5 times for one nitride whose perfect crystal is unstable. It put in the right order all ten pairs that differ only in amount, and whose measured values differ by over 20%. None had interstitials or exchanged atoms, and none was of NiAl, TiN, Ru, Mo, Rh or Ir."], "members": [{"member": "HfN (rock salt), with 12.0 for each 100 of all its sites, which is 24% of its Hf sites", "r²SCAN": 169.0, "PBEsol": 137.0, "LDA": 134.0}, {"member": "Ta2N (anti-CdI2 type), with 12.1 for each 100 of all its sites, which is 18% of its Ta sites", "r²SCAN": 27.0, "PBEsol": 25.9, "LDA": 25.7}, {"member": "TiN (rock salt), with 12.0 for each 100 of all its sites, which is 24% of its Ti sites", "r²SCAN": 64.1, "PBEsol": 56.7, "LDA": 56.4}, {"member": "ZrN (rock salt), with 12.0 for each 100 of all its sites, which is 24% of its Zr sites", "r²SCAN": 118.0, "PBEsol": 98.8, "LDA": 97.9}], "agreement": {"margin": 2.0, "all methods": {"on_each_member's_sign": {"agree": 4, "disagree": 0}, "on_each_pair's_order": {"agree": 6, "disagree": 0}}, "PBEsol against r²SCAN": {"on_each_member's_sign": {"agree": 4, "disagree": 0}, "on_each_pair's_order": {"agree": 6, "disagree": 0}, "mean_difference": -14.9, "mean_absolute_difference_as_percent_of_the_mean_size": 15.8, "mean_absolute_difference_in_changes_between_members_as_percent_of_their_mean_size": 21.8}, "LDA against r²SCAN": {"on_each_member's_sign": {"agree": 4, "disagree": 0}, "on_each_pair's_order": {"agree": 6, "disagree": 0}, "mean_difference": -16.0, "mean_absolute_difference_as_percent_of_the_mean_size": 17.0, "mean_absolute_difference_in_changes_between_members_as_percent_of_their_mean_size": 23.7}}}]}